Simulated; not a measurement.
{"title": "A matched pair for the selective deposition of HfO₂: Hf(NEtMe)₄, with SiMe₃(NMe₂) as the inhibitor, on Cu(111) and on SiO₂", "precursor": "Hf(NEtMe)₄ [tetrakis(ethylmethylamido)hafnium]", "inhibitor": "SiMe₃(NMe₂) [(dimethylamino)trimethylsilane]", "co-reactant": "H₂O [water]", "series": ["Selective deposition: each precursor, after SiMe₃(NMe₂) [(dimethylamino)trimethylsilane], on two surfaces. The first is bare Cu(111), and the second is amorphous SiO₂ with 4.1 OH per nm²", "Selective deposition: Hf(NEtMe)₄ [tetrakis(ethylmethylamido)hafnium], after each inhibitor, on two surfaces. The first is bare Cu(111), and the second is amorphous SiO₂ with 4.1 OH per nm²"], "method": "Plane-wave PAW DFT, on periodic slabs. Learned potentials quenched any glass and proposed the poses and paths, and r²SCAN+rVV10 refined the lowest, so it gives the structures, bond lengths and charges. The other functionals' energies are single points on those structures, with hybrids only where the slab has a gap. A lower pose or path may exist, and only a few sorts of first reaction were searched. On a layer those were up to three sorts at what is left of the surface, and one attack on the inhibitor.", "known_errors": "Such calculations failed our test of whether they predict a measured selectivity. A kinetic rule, which we fixed beforehand, turned their energies into a call of growth on one surface, on the other, or with no selectivity. It was right for 22 of 50 published cases (44%), where always saying “no selectivity” is right for 25. Of the 25 selective cases it got 6 and had 3 backwards, and it called 9 of the other 25 selective. Where all the functionals agreed it was right for 19 of 38. On 24 further cases it got 11, as does that same guess. This tests the slabs, the energies and that rule together, and says nothing of any one energy's accuracy. The simpler comparisons of rates that are given here weren't tested themselves, and neither they nor the methods' agreement should be read as a forecast of whether or where a film grows. Each surface is one small, ideal patch, which is taken to stay as it is. A rate is that of the most reactive site that was found, however scarce, so a face with few such sites can seem as reactive as one with many. Steps, grain boundaries, dirt, later reactions, the precursor's decomposition in the gas and the growth of nuclei are left out, so a ratio of first steps' rates isn't a film's selectivity. This method's transition states missed our check against measurements: r²SCAN+rVV10 put 18 of 19, mostly of small molecules on silicon and metals, lower against the gas than experiments do, and was off by 0.38 eV on average (76% of their mean size, or 3.7 decades in a rate at 250 °C), and rev-vdW-DF2 by 0.30 eV (59%). A second check judged r²SCAN+rVV10's mean errors by pass marks that we fixed beforehand. Its measurements are mostly of small molecules, and its desorptions mostly of weakly bound ones, near 200 K. The 55 free-energy barriers to desorption from metals were 22% off, mostly too high, which passes, but is no better than guessing one value for all (rev-vdW-DF2 was 30% off, mostly too low, and misses). Without Au and Ag r²SCAN+rVV10's error is 32%, which would miss. The 31 on bare oxides and graphite were 18% off, which passes (rev-vdW-DF2 was 29% off, and misses). The 20 prefactors of desorption were 1.5 decades off, mostly too high, which only just passes, but is no better than guessing one value for all. The 16 free-energy barriers to a first reaction on metals were 26% off, mostly too low, which misses (rev-vdW-DF2 was 26% off, mostly too low, and misses). The 14 free-energy barriers to a layer's decomposition on metals were 51% off, mostly too high, which misses, and is no better than guessing one value for all (rev-vdW-DF2 was 50% off, and misses). The worst was four times too high, in a perfect layer that left its fragments no free site, and 3 more layers gave no value. The 10 chances that a precursor reacts at a collision were 4.2 decades off, too high in 8, which misses, and is no better than guessing one value for all (rev-vdW-DF2 was 4.0 decades off, too high in 8, and misses). About half of those references are our estimates from the dose that saturates a face, whereas the calculation is for its best site. The 12 chances that H₂ or CH₄ reacts at a collision with a metal were 1.6 decades off, too high in 12, which passes (rev-vdW-DF2 was 1.0 decades off, too high in 10, and passes). The 43 full layers' densities were 27% off, which misses. On metals the outcome was right for 42 of 43 molecules that react on heating, and 18 of 27 that leave whole, which misses. Another 5 of its slowest cases hadn't ended. No rate was checked for a precursor of Mo, Ru or Hf, on a native oxide, or for any precursor on a layer. The SiO₂ slab isn't in its lowest form. The values here count from the slab as it was prepared, unless they say otherwise.", "definitions": "Energies are electronic ones, in eV, with no zero-point term. A binding energy, a top and a reaction energy count from the surface and the molecule apart, and are negative where they lie lower. A reaction's top is its highest saddle, or what stands in for one, and its products may lie higher still. Its barrier is that top above the whole molecule's bound state, as it's given. No barrier was searched between that state and the gas or a path's start, so the desorption barrier is taken as the binding's size. A reaction's values are those of the site where its path was followed, and its product may lie lower at another. A table of the fastest reaction's rates takes each method's own fastest at each temperature. But on a layer each reaction's way in from the gas was followed too, and gives the top where it's the harder step. A layer's loss counts from the intact layer, with any co-reactant apart. It's that of one of the better-held molecules, so a weaker one may go sooner, and the last ones later. A method that has no value for it is given r²SCAN+rVV10's in the fates. Those and the uptakes are a freshly dosed layer's, before any co-reactant. A star marks what is bound to the surface, and ·H a molecule or ligand that has taken up a hydrogen.", "rates": {"about": "Rates are by transition-state theory, from each named method's energies on r²SCAN+rVV10's structures, with a value for each temperature. The spread is the range of the methods' logarithms. rev-vdW-DF2 and optB88-vdW are close kin, so their agreement shows little. Gases are ideal, with their translation, rigid rotation, symmetry number and spin. Calculated vibrations are r²SCAN+rVV10's harmonic ones, of the whole molecule and of the surface's light atoms that it engages. A small imaginary one counts as real, and any under 50 cm⁻¹ is raised to that. Estimated vibrations come from a rule of ours, which turns a gas's rigid motions into soft vibrations and is fitted to calculated ones, so their prefactors are only typical ones. On 919 calculated states, most of them outside that fit, it misses the free energy's thermal part by 12% on average (about 13-fold in a rate at 280 °C), and by far more with bulky ligands, so it's shifted to match a like calculated state where there is one. For a bulky precursor that is bonded or reacting on an insulator's layer, that shift instead comes from fits of ours to how tightly its structure is held, made on about 4,000 calculated states. With each face left out in turn, they miss those states' thermal part by 5% on average (about threefold in a rate at 250 °C). They're less sure in the most crowded states, and at a top that is no saddle. Every site is taken to cover 0.2 nm², to match the calculated one, to ignore its neighbours and to trap each molecule that strikes it while it's empty. Desorption follows from that by detailed balance. “At once” marks a constant over kT/h, about 10¹³ s⁻¹, where this theory fails and no spread is given. A reaction's rate is how fast an unreacted site is converted for good, if that were its only reaction. A product can fall back until its by-product leaves, or until a further step uses it up, which is assumed to take a second. Only the time that a site spends unreacted is counted, so a rate can exceed that step's. A reaction with no barrier, whose product lies below the bound molecule, is taken straight from the gas, with no wait as that molecule, so its rate is an upper limit. A layer's group that leaves as a molecule counts as lost only once it's in the gas. An H atom that splits off an arriving molecule on a metal is assumed not to return. The rate includes the wait for a molecule, so it can't exceed the collisions, and methods that all reach that limit may still differ on the barrier. Tunnelling, other conformers and a weakly bound molecule's free gliding are left out, so the spread isn't the whole error. These are single steps on an ideal face, and not rates of growth.", "celsius": [150, 250, 350], "pressures_Pa": {"precursor": 10, "inhibitor": 100, "co-reactant": 100}}, "surfaces": {"Cu(111)": {"is": "bare Cu(111)", "work_function_eV": {"r²SCAN+rVV10": 4.94}}, "SiO₂": {"is": "amorphous SiO₂ with 4.1 OH per nm²", "note": "This is one patch of 1.5 nm² of one glass, whose sites differ from each other and from other patches'. It has strained small rings, and hollows about 5 Å deep.", "slab's_band_edges_from_the_vacuum_eV": {"r²SCAN+rVV10": {"highest_filled": -8.15, "lowest_empty": -1.93}, "HSE06-D3(BJ)": {"highest_filled": -9.09, "lowest_empty": -1.75}}}}, "precursor_on_the_clean_surfaces": {"Cu(111)": {"cell": "1.48 nm², 108 atoms before the gas, 3×3 k-points and 510 eV", "whole_molecule": {"held_by": "3 bonds between its Hf and the face's Cu and 2 bonds between its N and the face's Cu", "shortest_distances_Å": {"its Hf to the face's Cu": 3.02, "its N to the face's Cu": 2.22}, "its_most_stretched_bond": "Hf–N, by 4%", "bader_charge_of_the_bound_molecule_e": 0.11, "binding_energy_eV": {"r²SCAN+rVV10": -1.93, "rev-vdW-DF2": -1.32, "optB88-vdW": -1.54, "spread": "0.61 eV (32%)"}, "vibrations": "calculated", "desorption": {"log10_prefactor_per_second_at_250_C": 21.7, "log10_rate_constant_per_second": {"r²SCAN+rVV10": [-0.3, 3.9, 6.7], "rev-vdW-DF2": [6.9, 9.7, 11.6], "optB88-vdW": [4.3, 7.7, 9.9], "spread": [7.2, 5.8, 4.9]}}}, "fastest_reaction_by_r²SCAN+rVV10_at_250_C": {"equation": "Hf(NEtMe)₄ → C₁₂H₃₁HfN₄* + H*, by C–H scission", "doubts": ["Some of these results are doubtful; see the notes after them."], "sort": "scission of one of its C–H bonds", "lengths_at_its_top_Å": {"C–H, parting": 1.64}, "bader_charge_of_the_gas's_atoms_at_its_end_e": 0.3, "reaction_energy_eV": {"r²SCAN+rVV10": -1.64, "rev-vdW-DF2": -1.05, "optB88-vdW": -1.23, "spread": "0.59 eV (36%)"}, "vibrations": "calculated and estimated", "log10_prefactor_per_second_at_250_C": 13.6, "notes_on_the_results": {"doubts": ["By r²SCAN+rVV10 at 250 °C its H could return within a second, so its rate holds only if that H is carried off."]}}, "other_reactions": [{"equation": "Hf(NEtMe)₄ → Hf(NEtMe)₃* + NEtMe*", "doubts": ["Some of these results are doubtful; see the notes after them."], "r²SCAN+rVV10": {"reaction_energy_eV": -2.09}, "notes_on_the_results": {"doubts": ["At 250 °C its product mostly falls back.", "Its reaction energy is that of a lower form of the product, to which no way was calculated."]}}]}, "SiO₂": {"cell": "1.45 nm², 101 atoms before the gas, 1×1 k-points and 540 eV", "whole_molecule": {"held_by": "1 bond between its N and the face's Si, 1 bond between its Hf and the face's O and 1 hydrogen bond between its N and the face's H", "shortest_distances_Å": {"its N to the face's Si": 1.88, "its Hf to the face's O": 2.26, "its N to the face's H": 1.71}, "its_most_stretched_bond": "Hf–N, by 10%", "bader_charge_of_the_bound_molecule_e": 0.15, "binding_energy_eV": {"r²SCAN+rVV10": -1.71, "rev-vdW-DF2": -1.52, "optB88-vdW": -1.96, "HSE06-D3(BJ)": -1.72, "ωB97M-V": -1.78, "spread": "0.44 eV (26%)"}, "vibrations": "calculated", "desorption": {"log10_prefactor_per_second_at_250_C": 22.7, "log10_rate_constant_per_second": {"r²SCAN+rVV10": [4.2, 7.7, 10.1], "rev-vdW-DF2": [6.4, 9.5, 11.6], "optB88-vdW": [1.2, 5.3, 8.1], "HSE06-D3(BJ)": [4.0, 7.6, 10.0], "ωB97M-V": [3.2, 7.0, 9.5], "spread": [5.2, 4.2, 3.5]}}}, "fastest_reaction_by_r²SCAN+rVV10_at_250_C": {"equation": "O–H* + Hf(NEtMe)₄ → O–Hf(NEtMe)₃* + HNEtMe, with further changes of bonds", "doubts": ["Some of these results are doubtful; see the notes after them."], "sort": "exchange of its NEtMe with the face's O–H", "reaction_energy_with_the_by_product_in_the_gas_eV": {"r²SCAN+rVV10": -2.05, "rev-vdW-DF2": -2.0, "optB88-vdW": -2.23, "HSE06-D3(BJ)": -2.17, "ωB97M-V": -2.01, "spread": "0.23 eV (11%)"}, "desorption_barrier_of_the_by_product_eV": {"r²SCAN+rVV10": 1.4, "rev-vdW-DF2": 1.27, "optB88-vdW": 1.49, "HSE06-D3(BJ)": 1.35, "ωB97M-V": 1.51, "spread": "0.24 eV (17%)"}, "vibrations": "calculated", "notes_on_the_results": {"doubts": ["No barrier was found on the path to its product, so its rate is an upper limit.", "Bonds other than its own changed too, and the energies include that."]}}}}, "inhibitor_on_the_clean_surfaces": {"Cu(111)": {"cell": "0.88 nm², 64 atoms before the gas, 4×4 k-points and 510 eV", "whole_molecule": {"held_by": "no bond or hydrogen bond, going by distances", "shortest_distances_Å": {"its N to the face's Cu": 2.36}, "its_most_stretched_bond": "Si–N, by 4%", "bader_charge_of_the_bound_molecule_e": 0.0, "binding_energy_eV": {"r²SCAN+rVV10": -0.93, "rev-vdW-DF2": -0.66, "optB88-vdW": -0.81, "spread": "0.27 eV (29%)"}, "vibrations": "calculated", "desorption": {"log10_prefactor_per_second_at_250_C": 18.0, "log10_rate_constant_per_second": {"r²SCAN+rVV10": [7.8, 9.7, 11.0], "rev-vdW-DF2": [11.0, 12.4, "at once"], "optB88-vdW": [9.2, 10.9, 12.0], "spread": [3.2, 2.7, null]}}}, "fastest_reaction_by_r²SCAN+rVV10_at_250_C": {"equation": "SiMe₃(NMe₂) → C₅H₁₄NSi* + H*, by C–H scission", "doubts": ["Some of these results are doubtful; see the notes after them."], "sort": "scission of one of its C–H bonds", "lengths_at_its_top_Å": {"C–H, parting": 2.1}, "bader_charge_of_the_gas's_atoms_at_its_end_e": -0.26, "reaction_energy_eV": {"r²SCAN+rVV10": -0.37, "rev-vdW-DF2": -0.09, "optB88-vdW": -0.17, "spread": "0.28 eV (76%)"}, "vibrations": "calculated", "log10_prefactor_per_second_at_250_C": 13.2, "notes_on_the_results": {"doubts": ["By r²SCAN+rVV10 at 250 °C its H could return within a second, so its rate holds only if that H is carried off."]}}, "other_reactions": [{"equation": "SiMe₃(NMe₂) → SiMe₃* + NMe₂*", "r²SCAN+rVV10": {"reaction_energy_eV": -0.45}}]}, "SiO₂": {"cell": "1.45 nm², 101 atoms before the gas, 1×1 k-points and 540 eV", "whole_molecule": {"held_by": "1 hydrogen bond between its N and the face's H", "shortest_distances_Å": {"its N to the face's H": 1.61}, "its_most_stretched_bond": "Si–N, by 3%", "bader_charge_of_the_bound_molecule_e": 0.12, "binding_energy_eV": {"r²SCAN+rVV10": -1.08, "rev-vdW-DF2": -1.06, "optB88-vdW": -1.3, "HSE06-D3(BJ)": -1.18, "ωB97M-V": -1.06, "spread": "0.24 eV (22%)"}, "vibrations": "calculated", "desorption": {"log10_prefactor_per_second_at_250_C": 18.4, "log10_rate_constant_per_second": {"r²SCAN+rVV10": [6.5, 8.8, 10.3], "rev-vdW-DF2": [6.8, 9.0, 10.5], "optB88-vdW": [4.0, 6.7, 8.6], "HSE06-D3(BJ)": [5.4, 7.9, 9.6], "ωB97M-V": [6.9, 9.1, 10.6], "spread": [2.9, 2.4, 2.0]}}}, "fastest_reaction_by_r²SCAN+rVV10_at_250_C": {"equation": "O–H* + SiMe₃(NMe₂) → O–SiMe₃* + HNMe₂", "doubts": ["Some of these results are doubtful; see the notes after them."], "sort": "exchange of its NMe₂ with the face's O–H", "lengths_at_its_top_Å": {"O–H, parting": 2.16, "H–N, forming": 1.02, "Si–O, forming": 1.93}, "reaction_energy_with_the_by_product_in_the_gas_eV": {"r²SCAN+rVV10": -0.99, "rev-vdW-DF2": -0.92, "optB88-vdW": -1.02, "HSE06-D3(BJ)": -1.01, "ωB97M-V": -1.0, "spread": "0.10 eV (10%)"}, "desorption_barrier_of_the_by_product_eV": {"r²SCAN+rVV10": 0.51, "rev-vdW-DF2": 0.47, "optB88-vdW": 0.66, "HSE06-D3(BJ)": 0.54, "ωB97M-V": 0.54, "spread": "0.19 eV (37%)"}, "vibrations": "calculated", "log10_prefactor_per_second_at_250_C": 12.1, "notes_on_the_results": {"doubts": ["An approximate top stands in for its transition state, so its rate is rough.", "Its top is a saddle that a separate search of ours found, and wasn't converged again here."]}}}}, "inhibitor_layers": {"Cu(111)": {"form": "a layer of SiC₅H₁₄N from SiMe₃(NMe₂), held by C–Cu bonds (SiMe₃(NMe₂) → SiC₅H₁₄N* + ½ H₂)", "height_Å": 6.2, "bonds_to_the_face": {"C–Cu": {"for_each_molecule": 1.5, "mean_Å": 2.17}, "N–Cu": {"for_each_molecule": 0.2, "mean_Å": 2.19}}, "share_of_the_face_hidden_from_above": 0.98, "widest_opening_from_above_Å": 0.5, "widest_opening_with_one_missing_Å": 5.2, "energy_of_adding_the_first_eV": {"r²SCAN+rVV10": -0.1, "rev-vdW-DF2": 0.21, "optB88-vdW": 0.15, "spread": "0.31 eV (310%)"}, "notes_on_the_results": {"doubts": ["By r²SCAN+rVV10 this form wouldn't be taken up in 100 s at 100 Pa and then stay for a second, between 100 and 300 °C, so the layer may not form.", "At 200 °C, with the inhibitor at 100 Pa and what it gives off at 0.1 Pa, this layer's free energy is about 2.2 eV a cell above that of the clean face, by r²SCAN+rVV10 and a lone molecule's thermal terms. So it would fill only with more of the inhibitor, or less of that gas."]}}, "SiO₂": {"form": "a layer of SiC₃H₉ from SiMe₃(NMe₂), held by Si–O bonds, in place of some of the face's H (SiMe₃(NMe₂) + H* → SiC₃H₉* + C₂H₇N)", "molecules_in_the_cell": 4, "molecules_per_nm2": 2.8, "height_Å": 3.1, "bonds_to_the_face": {"Si–O": {"for_each_molecule": 1.0, "mean_Å": 1.67}}, "share_of_the_face_hidden_from_above": 0.79, "widest_opening_from_above_Å": 3.2, "widest_opening_with_one_missing_Å": 5.1, "face's_protons_left_in_the_cell": {"O–H": 2}, "energy_of_adding_the_first_eV": {"r²SCAN+rVV10": -1.06, "rev-vdW-DF2": -0.97, "optB88-vdW": -1.11, "HSE06-D3(BJ)": -1.12, "ωB97M-V": -1.06, "spread": "0.15 eV (14%)"}, "loss_by_heat": {"equation": "C₃H₉OSi* + H* → C₃H₁₀OSi", "doubts": ["Some of these results are doubtful; see the notes after them."], "reaction_energy_with_the_by_product_in_the_gas_eV": {"r²SCAN+rVV10": 2.16, "rev-vdW-DF2": 1.95, "optB88-vdW": 2.21, "HSE06-D3(BJ)": 2.31, "ωB97M-V": 2.17, "spread": "0.36 eV (17%)"}, "vibrations": "calculated and estimated", "log10_rate_per_molecule_per_second": {"r²SCAN+rVV10": [-5.6, -1.4, 1.1], "rev-vdW-DF2": [-3.7, -0.4, 1.9], "optB88-vdW": [-6.0, -1.5, 1.2], "HSE06-D3(BJ)": [-7.2, -2.5, 0.2], "ωB97M-V": [-5.7, -1.7, 0.8], "spread": [3.5, 2.1, 1.7]}, "notes_on_the_results": {"doubts": ["Its top has no imaginary vibration among the atoms that were moved, so it's very flat, or needs more of the face to move.", "A path with a saddle 0.28 eV lower was passed over, for its poorer product or its other stages.", "The step C₃H₉OSi* + H* → C₃H₁₀OSi uses up a cell's 2 remaining acidic H, so by itself it can take at most 2 of its 4 molecules, and only thins the layer.", "The layer is crowded, in that its weakest molecule gains 0.4 eV less than a lone one in r²SCAN+rVV10. Any one molecule's loss can relieve that, so a fast loss may only thin the layer."]}}, "loss_by_H₂O": {"equation": "C₃H₉Si* + H₂O → C₃H₁₀OSi + H*", "doubts": ["Some of these results are doubtful; see the notes after them."], "reaction_energy_with_the_by_product_in_the_gas_eV": {"rev-vdW-DF2": 0.29, "optB88-vdW": 0.51, "HSE06-D3(BJ)": 0.46, "ωB97M-V": 0.45}, "vibrations": "calculated", "log10_rate_per_molecule_per_second": {"rev-vdW-DF2": [-12.5, -9.8], "HSE06-D3(BJ)": [-14.0, -11.0, -9.0], "ωB97M-V": [-13.4, -10.5, -8.6]}, "notes_on_the_results": {"doubts": ["The layer is crowded, in that its weakest molecule gains 0.4 eV less than a lone one in r²SCAN+rVV10. Any one molecule's loss can relieve that, so a fast loss may only thin the layer."]}}}}, "precursor_on_a_full_layer": {"Cu(111)": "It wasn't calculated, since this layer isn't shown to stay at any of these temperatures, by any of the methods.", "SiO₂": {"note": "These take the layer as given, though r²SCAN+rVV10 doesn't show it to stay at 350 °C.", "cell": "1.45 nm², with 149 atoms in the slab and its layer, 1×1 k-points and a cutoff of 540 eV", "whole_molecule": {"held_by": "no bond or hydrogen bond, going by distances", "shortest_distances_Å": {"its H to the face's O": 2.48}, "height_of_its_Hf_above_the_undisturbed_layer's_highest_heavy_atom_Å": 2.6, "bader_charge_of_the_bound_molecule_e": 0.0, "binding_energy_eV": {"r²SCAN+rVV10": -0.74, "rev-vdW-DF2": -0.62, "optB88-vdW": -1.07, "HSE06-D3(BJ)": -0.77, "ωB97M-V": -0.9, "spread": "0.45 eV (61%)"}, "vibrations": "estimated", "desorption": {"log10_rate_constant_per_second": {"r²SCAN+rVV10": [12.9, "at once", "at once"], "rev-vdW-DF2": ["at once", "at once", "at once"], "optB88-vdW": [9.1, 11.3, 12.7], "HSE06-D3(BJ)": [12.6, "at once", "at once"], "ωB97M-V": [11.1, 12.9, "at once"]}}}}}, "precursor_on_a_layer_with_one_molecule_missing": {"Cu(111)": "It wasn't calculated, since this layer isn't shown to stay at any of these temperatures, by any of the methods.", "SiO₂": {"note": "These take the layer as given, though r²SCAN+rVV10 doesn't show it to stay at 350 °C.", "cell": "1.45 nm², with 137 atoms in the slab and its layer, 1×1 k-points and a cutoff of 540 eV", "whole_molecule": {"held_by": "no bond or hydrogen bond, going by distances", "shortest_distances_Å": {"its H to the face's Si": 3.05}, "height_of_its_Hf_above_the_undisturbed_layer's_highest_heavy_atom_Å": 2.3, "bader_charge_of_the_bound_molecule_e": 0.01, "binding_energy_eV": {"r²SCAN+rVV10": -0.82, "rev-vdW-DF2": -0.75, "optB88-vdW": -1.19, "HSE06-D3(BJ)": -0.92, "ωB97M-V": -0.94, "spread": "0.44 eV (54%)"}, "vibrations": "estimated", "desorption": {"log10_rate_constant_per_second": {"r²SCAN+rVV10": [12.0, "at once", "at once"], "rev-vdW-DF2": [12.8, "at once", "at once"], "optB88-vdW": [7.6, 10.0, 11.7], "HSE06-D3(BJ)": [10.8, 12.6, "at once"], "ωB97M-V": [10.6, 12.5, "at once"], "spread": [5.2, null, null]}}}, "other_reactions": [{"equation": "O–[C₃H₉Si]* + Hf(NEtMe)₄ → O–Hf(NEtMe)₃* + [C₃H₉Si]NEtMe, where the inhibitor's group is in square brackets, and the product has changes beyond this equation (with the last product in the gas, 1 N–H bond formed with the surface's H)", "doubts": ["Some of these results are doubtful; see the notes after them."], "r²SCAN+rVV10": {"reaction_energy_with_the_by_product_in_the_gas_eV": -2.08}, "notes_on_the_results": {"doubts": ["Other bonds changed too, or an inhibitor was pushed up, and the energies include that."]}}]}}, "comparison": {"about": "These are calculated steps on ideal slabs, and no forecast of whether or where a film grows, even where the methods agree. A rule that we built on such steps called 22 of 50 published cases of selective deposition rightly (44%), where always saying “no selectivity” gets 25. What follows comes from the same states as the rates above. The precursor's uptake is how often an empty site gains it for at least a second. Where the bound molecule stays that long, every collision is assumed to count, less any that a calculated saddle before that state turns back. Otherwise it's the collisions times the chance of its likeliest reaction that leaves its central atom there. It has a range where a product can fall back or carry that atom off, or where the whole molecule, if it ignored its neighbours, would fill most sites but leaves within a second, as the further step that uses that state up takes a second or no time. Where r²SCAN+rVV10 has a by-product leave within that second, its calculated exit is the further step, and gives no range. By our own criterion the inhibitor stays where a lone molecule takes the layer's form within 100 s at 100 Pa, and then can't return to the gas within a second. A form that loses an H to a metal, or an acidic one to a bare metallic nitride's N or a metal's adsorbed O (whose hop to the metal is assumed), stays instead unless it's over 0.2 eV uphill in free energy, with that H adsorbed or gone as H₂ at 0.1 Pa, and always where we lack the H's energy. The layer is then taken to be complete, unless heat removes one of its molecules, or takes one over the top of a scission on a metal (other than a β hydrogen's), within a second, which may only thin it, and the precursor then has no rate. Nor has it where a form that wouldn't last crosses such a top, or loses one of two fragments other than H, sooner than it returns to the gas. Otherwise, where no form stays the surface is taken to be clean, though a few molecules may still break there, and where only another form does, whose layer wasn't calculated, the precursor has no rate. A layer is full by our own cut-off on what a further molecule gains, and a missing molecule's site is as it was before the inhibitor came. Further bonds, cross-links and reactions of a molecule's leftover ligands are left out, and only a few sorts of loss were searched. A form that has given off a by-product is assumed not to return, though on a hydroxylated oxide it might, by taking a neighbouring OH's proton.", "the_inhibitor's_fate": {"Cu(111)": {"r²SCAN+rVV10": ["doesn't stay", "doesn't stay", "doesn't stay"], "rev-vdW-DF2": ["doesn't stay", "doesn't stay", "doesn't stay"], "optB88-vdW": ["doesn't stay", "doesn't stay", "doesn't stay"]}, "SiO₂": {"r²SCAN+rVV10": ["stays", "stays", "is thinned by heat"], "rev-vdW-DF2": ["stays", "stays", "is thinned by heat"], "optB88-vdW": ["stays", "stays", "is thinned by heat"], "HSE06-D3(BJ)": ["stays", "stays", "is thinned by heat"], "ωB97M-V": ["stays", "stays", "is thinned by heat"]}}, "log10_of_the_precursor's_uptake_on_Cu(111)_over_that_on_SiO₂": {"without the inhibitor": {"r²SCAN+rVV10": [0.0, 0.0, 0.0], "rev-vdW-DF2": [0.0, -0.4, -1.5], "optB88-vdW": [0.0, 0.0, -0.3], "spread": [0.0, 0.4, 1.5]}}, "at_250_C": {"the inhibitor": "By r²SCAN+rVV10, on Cu(111) the inhibitor doesn't stay, and on SiO₂ it stays. On SiO₂ the inhibitor's own barrier is rough, as its top is no saddle. On SiO₂ heat removes a better-held molecule of the layer in very roughly 10^1 s (C₃H₉OSi* + H* → C₃H₁₀OSi, +2.2 eV), but that uses up the acidic H, and so only thins it. What that leaves can differ from the calculated gap. On SiO₂ one more molecule would still lower the free energy, by about 0.5 eV. On SiO₂ our full layer is denser than most measured trimethylsilyl layers on silica, so a real one may block far less.", "without the inhibitor": "By r²SCAN+rVV10, on Cu(111) the precursor is taken up by reacting (Hf(NEtMe)₄ → C₁₂H₃₁HfN₄* + H*, by C–H scission), at about 10^4 s⁻¹. On Cu(111) that holds only if the H that it loses doesn't return. On SiO₂ the precursor is taken up by reacting (O–H* + Hf(NEtMe)₄ → O–Hf(NEtMe)₃* + HNEtMe, with further changes of bonds), at about 10^4 s⁻¹. On SiO₂ DFT didn't search for a barrier on the way to that path's start, so the rate may be too high. Its calculated uptake is within tenfold on the two by all 3 methods. It's over 1 s⁻¹ on both by all 3 methods."}}, "run_times": {"about": "Measured hours of all the calculations that this pair draws on, most of which other records share. A card is a GPU.", "programs": ["dft", "dft", "PET-MAD-S 1.6.0", "dft-python", "simple-dftd3 1.7"], "r²SCAN+rVV10": {"core_hours": 1654.42}, "rev-vdW-DF2": {"core_hours": 98.42}, "optB88-vdW": {"core_hours": 92.88}, "HSE06-D3(BJ)": {"core_hours": 4.01, "card_hours": 0.21}, "ωB97M-V": {"core_hours": 14.44, "card_hours": 0.41}, "searches, and other runs": {"core_hours": 488.13, "card_hours": 0.19}}}